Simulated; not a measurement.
{"formula": "Fe2Se3S", "space_group": "Pm", "property": "a calculation that gave no result", "of": {"calculation": "a switching path"}, "method": {"name": "a switching path, for the crystal as relaxed in r²SCAN", "program": "The DFT code for the ground state"}, "structure": {"cell": {"a": 4.704, "b": 3.534, "c": 5.674, "beta": 91.01}, "sites": [["Fe", "1a", 0, 0, 0], ["Fe", "1b", 0.4848, 0.5, 0.4875], ["Se", "1a", 0.2013, 0, 0.6242], ["Se", "1a", 0.7759, 0, 0.3632], ["Se", "1b", 0.6998, 0.5, 0.869], ["S", "1b", 0.2789, 0.5, 0.1254]], "relaxed_in": "r²SCAN", "starting_structure": "a calculated one from the Open Quantum Materials Database"}, "ground_state": {"method": "r²SCAN", "program": "dft", "energy_above_hull_meV_per_atom": 38, "magnetic_order": "none"}, "notes_on_the_results": {"notes": ["The polarisation would be the change from a reference, a non-polar structure halfway to the reversed crystal, and each near one that DFT was given couldn't be relaxed, or changed too far as it relaxed. The search went on to far references, which take a large shear, or a shift of over 1.2 Å for some atom or 0.56 Å as a root mean square, but any that DFT was given couldn't be relaxed, or changed too far as it relaxed.", "The remaining notes are on the crystal's structure and ground state.", "At its size, the gap in r²SCAN is typically 20 to 40% too narrow, by our tests, and can be under half the real one."]}, "run_times": {"this_calculation": ["r²SCAN relaxation, 4 runs (6 atoms): from 18 s (336 k-points, 7 steps) to 26 s (300 k-points, 10 steps) on 16 vCPUs (AMD EPYC), summing to 94 s.", "r²SCAN single point, 2 runs (6 atoms): 14 s (728 k-points) and 20 s (832 k-points) on 16 vCPUs (AMD EPYC).", "Together these used 34 vCPU-minutes."]}}